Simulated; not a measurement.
{"formula": "Tb3Ni13B2", "space_group": "P6/mmm", "property": "optical response and colour of a metal", "method": {"name": "r²SCAN", "program": "our DFT code", "known_error": "In our tests on 21 metals, its reflectance near 633 nm missed the measured one by 4 percentage points in the median, but by 19 to 28 in copper, TiN and AuAl₂, and in an earlier test by 38 in VN."}, "notes": ["The spectrum is that of independent particles, without local fields or spin–orbit coupling. The free electrons' damping isn't calculated, but taken as 0.1 eV. The transitions between bands are smeared by 0.1 eV, and their lifetimes, which would smooth peaks and dips, are left out.", "A reflectance is a flat surface's at normal incidence, and the colour is that of its mirror reflection in daylight. They and ε are means over polarisations. The film is free-standing and has that mean ε, and the sunlight is AM1.5G. The sphere is far smaller than the wavelength, and a value for a range is a mean over photon energy.", "These are the figures of the magnetic order that is given, and can change much with that order. The plasma energy and colour can be far off if the moments are false. The 4f electrons of Tb are held in the core, so every transition from or to them is missing.", "The lowest plasmon is taken as the first energy at which ε₁ rises through zero with an ε₂ under 2, or under 5 if that zero is sharp. The strongest peak of energy loss can lie far higher. Over 8 eV ε₁ often grazes zero, so the plasmon can be many eV wide, and another zero could have counted. Its energy hasn't been tested against measurement.", "The remaining notes are on the crystal's structure and ground state.", "Tb is calculated as trivalent, with its 4f electrons held in the core, so their moment and levels are left out. Its PAW file is pslibrary's, regenerated with an added f projector that was set by agreement with VASP."], "caution": "The crystal's structure or ground state is in some doubt; see the notes after the results.", "structure": {"cell": {"a": 4.909, "c": 10.799}, "sites": [["Tb", "1a", 0, 0, 0], ["Tb", "2e", 0, 0, 0.3274], ["Ni", "3g", 0.5, 0, 0.5], ["Ni", "4h", "1/3", "2/3", 0.3198], ["Ni", "6i", 0.5, 0, 0.1338], ["B", "2c", "1/3", "2/3", 0]], "relaxed_in": "r²SCAN", "starting_structure": "a measured one from the Crystallography Open Database"}, "values": {"unscreened_plasma_energy_of_free_electrons_eV": 2.64, "polarisation_of_plasmon_and_onset": "none, as they are those of the mean ε", "lowest_plasmon_eV": 14.44, "interband_onset_eV": null, "reflectance_percent": {"450 nm": 59, "550 nm": 62, "633 nm": 62, "650 nm": 62}, "permittivity_at_633_nm": {"ε1": -5.6, "ε2": 25}, "interband_ε2": {"0.5 eV": 98, "0.75 eV": 71, "1 eV": 54, "1.25 eV": 36, "1.5 eV": 28, "2 eV": 24, "3 eV": 12, "5 eV": 6.8}, "plasmonic_quality_−ε1/ε2_at_633_nm": 0.23, "colour_CIELAB": {"L*": 83, "a*": -1, "b*": 3, "C*": 3}, "sunlight_absorbed_by_an_opaque_piece_percent": 35, "daylight_through_a_10_nm_film_percent": 20, "width_of_hyperbolic_range_eV": 0.0, "absorption_of_a_small_sphere_in_water_um2_per_um3": {"400 to 700 nm": 16, "700 to 1350 nm": 4.1}, "mean_interband_ε2_from_800_to_2500_nm": 54}, "ground_state": {"method": "r²SCAN", "program": "our DFT code", "energy_above_hull_meV_per_atom": 3, "magnetic_order_without_4f_moments": "antiferromagnetic", "kind_of_order_is_decided_in_this_method": false}, "notes_on_the_results": {"notes": ["The free electrons' plasma energy is 2.64 eV (2.7 across c and 2.6 along c). The mean ε₁ first rises through zero at 8.56 eV, but with an ε₂ of 2.6 that is too damped to count as a plasmon. With such a loss a zero counts only if its width is under a fifth of its energy, and this one's width is 4.33 eV. The lowest zero that is sharp, or has little loss, is the plasmon at 14.44 eV.", "The mean ε₂ of the transitions between bands is already over 1 at 0.3 eV, the lowest energy that is looked at, so no onset is given. A clear window, in which it stays under 1 just above the plasmon, is looked for only where the plasmon lies under 5 eV.", "At 633 nm, depending on the polarisation, it reflects 61% across c and 65% along c, a contrast of 4 points.", "The absorption of a small sphere of it in water has no strong, clear peak between 0.5 and 5 eV, but rises to 73 μm² per μm³ by 5 eV. The sphere's plasmon needs ε₁ near −3.5 and a small ε₂.", "From 0.59 eV to 0.94 eV, ε₁ is negative for one polarisation and positive for another, and that is the widest of several such stretches. But to count as hyperbolic it has to be larger in size than ε₂ in both, and no such range is 0.05 eV wide. Within that stretch it comes nearest at 0.76 eV, where ε is 8.9 + 57i across c and −54 + 100i along c.", "The remaining notes are on the crystal's structure and ground state.", "The magnetic order is undecided, since the lowest states are too close to rank with confidence. DFT often gives a metal weak moments, outside its 4f shells, that the real one lacks, so this one's may not be real. In the real crystal, ordered 4f spins can induce such weak moments, and set their order."]}, "run_times": {"this_property": ["Our DFT code, r²SCAN single point with independent-particle optics (36 atoms, 300 k-points, 578 bands, k·p interpolation between the k-points, spin-polarised): 9.2 min on 16 vCPUs (AMD EPYC)."]}}